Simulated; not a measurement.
{"formula": "Ni3Pt3Ga2", "space_group": "Pmmm", "property": "relaxed structure and formation energy", "method": {"name": "r²SCAN", "program": "our DFT code", "known_error": "On magnetic metals in our tests, it missed measured formation enthalpies by 0.08 eV per atom and volumes by 2% on average. Its competing phases and elements may have used any of our builds. Put on one zero, their energies agreed within 0.13 meV per atom in nine of ten, but about one magnetic run in fifty ended in another state."}, "notes": ["A learned potential took the relaxation's first steps, and DFT finished it. No distortion of lower symmetry was looked for, except any that an order of spins or orbitals brings, so the crystal may be unstable against one.", "The values with spin–orbit coupling rest on a further run, with no atom moved and the spins started along c. All the others leave it out. In our tests on six compounds, our DFT code and VASP differed by 0.01 eV per atom on average in the coupling's effect on the formation energy.", "The hull is built from a list of measured and predicted phases of these elements, in the same method. Most of those were relaxed by a learned potential and then loosely by DFT, which in a few left the potential's cell as it was.", "In our tests the cohesive energies of 22 transition metals missed by 0.4 eV per atom on average, and a compound carries its elements' errors in proportion.", "The states at the Fermi level are averaged over about 0.1 eV.", "A label such as Ni1 counts that element's sites, in the structure's order.", "The formation energy is relative to ferromagnetic fcc Ni, fcc Pt and α-Ga.", "Our list of phases has no other structure of this formula, so none was compared.", "r²SCAN can give a metal moments that are too large, or that the real one lacks, and can choose the wrong order."], "caution": "Some of these results are doubtful; see the notes after them.", "values": {"formation_energy_eV_per_atom": -0.416, "energy_above_hull_meV_per_atom": 14, "cohesive_energy_eV_per_atom": 5.0, "band_gap_eV": 0.0, "states_at_fermi_level_per_eV_per_atom": 0.45, "unenhanced_sommerfeld_coefficient_mJ_per_K2_per_mol_of_atoms": 1.06, "density_g_per_cm3": 14.2, "volume_Å3_per_atom": 13.17, "magnetic_order": "ferromagnetic", "kind_of_order_is_decided_in_this_method": false, "net_moment_μB_per_formula_unit": 1.86, "formation_energy_with_spin_orbit_eV_per_atom": -0.401, "band_gap_with_spin_orbit_eV": 0.0, "states_at_fermi_level_with_spin_orbit_per_eV_per_atom": 0.47, "dimensions_of_bonding": 3, "is_polar": false, "nearest_neighbours_Å": {"Ni–Ni": 2.59, "Pt–Ga": 2.59, "Ni–Pt": 2.6}, "neighbours": {"Ni1": "4 Ni at 2.59 Å, 4 Ga at 2.60 Å and 4 Pt at 2.70 Å [cuboctahedron]", "Ni2": "2 Ni at 2.59 Å, 6 Pt (2 at 2.60, 2 at 2.66 and 2 at 2.67 Å) and 4 Ga at 2.70 Å [cuboctahedron]", "Pt1": "4 Ni at 2.66 Å, 4 Ga at 2.66 Å and 4 Pt at 2.70 Å [cuboctahedron]", "Pt2": "4 Ga at 2.59 Å and 8 Ni (4 at 2.60 and 4 at 2.70 Å) [cuboctahedron]", "Pt3": "4 Ga at 2.65 Å, 4 Ni at 2.67 Å and 4 Pt at 2.70 Å [cuboctahedron]", "Ga": "6 Pt (2 at 2.59, 2 at 2.65 and 2 at 2.66 Å) and 6 Ni (2 at 2.60 and 4 at 2.70 Å) [cuboctahedron]"}, "shortest_distances_of_other_pairs_Å": {"Ga–Ga": 3.52}, "lowest_mixture_of_other_formulas": [{"formula": "Ni2PtGa", "space_group": "P4/mmm", "share_of_atoms": 0.5, "formation_energy_eV_per_atom": -0.391, "structure_is_from": "the Materials Project"}, {"formula": "Pt2NiGa", "space_group": "P4/mmm", "share_of_atoms": 0.5, "formation_energy_eV_per_atom": -0.468, "structure_is_from": "OQMD"}], "energy_above_that_mixture_meV_per_atom": 14}, "structure": {"cell": {"a": 3.807, "b": 3.834, "c": 7.218}, "sites": [["Ni", "1a", 0, 0, 0], ["Ni", "2s", 0.5, 0, 0.2433], ["Pt", "1c", 0, 0, 0.5], ["Pt", "1f", 0.5, 0.5, 0], ["Pt", "1h", 0.5, 0.5, 0.5], ["Ga", "2r", 0, 0.5, 0.2438]], "relaxed_in": "r²SCAN", "before_relaxation": {"source": "a calculated one from the Alexandria database", "space_group": "Pmmm", "cell": {"a": 3.849, "b": 3.857, "c": 7.314}, "sites": [["Ni", "1a", 0, 0, 0], ["Ni", "2s", 0.5, 0, 0.2435], ["Pt", "1c", 0, 0, 0.5], ["Pt", "1f", 0.5, 0.5, 0], ["Pt", "1h", 0.5, 0.5, 0.5], ["Ga", "2r", 0, 0.5, 0.2433]]}}, "notes_on_the_results": {"notes": ["The relaxed crystal is itself among the listed phases, one from Alexandria.", "The magnetic order is undecided, since the lowest states are too close to rank with confidence."]}, "run_times": {"relaxation_and_ground_state": ["The learned potential PET-OMat, first guess at the structure, which DFT may not use (8 atoms): 6 s on 4 vCPUs (AMD EPYC).", "Our DFT code, r²SCAN single point, 7 runs (8 atoms): from 7 s (400 k-points, light settings) to 31 s (400 k-points, spin-polarised, light settings) on 4 vCPUs (AMD EPYC), summing to 2.0 min.", "Our DFT code, r²SCAN single point, 11 runs (spin-polarised): from 13 s (16 atoms, 200 k-points, light settings) to 33 s (16 atoms, 462 k-points) on 16 vCPUs (AMD EPYC), summing to 3.6 min.", "Our DFT code, r²SCAN relaxation, 4 runs (spin-polarised): from 14 s (8 atoms, 392 k-points, 5 steps) to 41 s (16 atoms, 462 k-points, 4 steps) on 16 vCPUs (AMD EPYC), summing to 1.8 min.", "Our DFT code, r²SCAN single point, 6 runs (16 atoms, spin-polarised, light settings): from 23 s (200 k-points) to 55 s (224 k-points) on 16 vCPUs (AMD EPYC), summing to 3.5 min.", "Our DFT code, r²SCAN single point with band energies (8 atoms, 924 k-points, bands at 366 k-points, spin-polarised): 20 s on 16 vCPUs (AMD EPYC).", "Our DFT code, r²SCAN single point with density of states (8 atoms, 160 k-points, 1,280-point k-mesh for the density of states, spin-polarised): 15 s on 16 vCPUs (AMD EPYC).", "Our DFT code, r²SCAN+SOC single point with density of states (8 atoms, 160 k-points, 1,280-point k-mesh for the density of states): 42 s on 16 vCPUs (AMD EPYC).", "Together these used 2.9 vCPU-hours."]}}